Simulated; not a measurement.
{"formula": "NaH2F3", "space_group": "Pnma", "property": "band gap", "method": {"name": "HSE06, without phonons or spin–orbit coupling, but for the values that name the coupling", "program": "dft"}, "notes": ["Coordinates of k are in the reciprocal axes of the conventional cell."], "values": {"band_gap_eV": 9.65, "gap_type": "direct", "valence_top_at": "Γ", "conduction_bottom_at": "Γ", "least_direct_gap_eV": 9.65, "band_gap_with_spin_orbit_eV": 9.64}, "structure": {"cell": {"a": 7.886, "b": 3.429, "c": 9.627}, "sites": [["Na", "4c", 0.1215, 0.25, 0.2287], ["H", "4c", 0.1, 0.25, 0.6137], ["H", "4c", 0.3207, 0.25, 0.4663], ["F", "4c", 0.2718, 0.25, 0.598], ["F", "4c", 0.3584, 0.25, 0.3659], ["F", "4c", 0.4758, 0.25, 0.8661]], "relaxed_in": "r²SCAN", "starting_structure": "a calculated one from the Open Quantum Materials Database"}, "ground_state": {"method": "r²SCAN", "program": "dft", "energy_above_hull_meV_per_atom": 0, "band_gap_eV": 8.18, "magnetic_order": "none"}, "notes_on_the_results": {"notes": ["The valence bands are as high at the zone-boundary point k = (0.5, 0, 0), to within 0.01 eV.", "The gap with spin–orbit coupling is HSE06's, less the 0.01 eV that the coupling takes from the gap in r²SCAN on this structure."], "on_the_method": {"known_error": "In our tests on 19 halides to which it gave over 6 eV, HSE06 was 2 eV narrower than the measured gap on average."}}, "run_times": {"this_property": ["HSE06 single point with band energies (24 atoms, 24 k-points, bands at 4 k-points): 27 s on 16 vCPUs (Intel Xeon).", "r²SCAN+SOC single point with band energies (24 atoms, 40 k-points, with a search for the band edges over many further k-points): 25 s on 16 vCPUs (Intel Xeon).", "Together these used 14 vCPU-minutes.", "Of these, the runs added for a study of the band edges with spin–orbit coupling (methods run: r²SCAN+SOC) used 6.7 vCPU-minutes.", "A calculation may also rest on runs that weren't added for it."]}}